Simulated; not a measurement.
{"material": "amorphous SiO₂/largely crystalline HfO₂ with an oxide layer of 75% Lu and 25% Sc", "family": "dipole layers between amorphous silica and largely crystalline hafnia", "design": {"dopant": "Sc", "codopant": "Lu", "share": 75}, "added_cations_1e14_per_cm2": {"Lu": 5.44, "Sc": 1.81}, "method": "Learned potentials made this structure. NEP89 quenched the two films, and PET-MAD relaxed them, and then, with every mass set to 25 u, melted the middle of the stack at 5000 K, held it at 3200 K for 4.5 ps, cooled it to 1400 K in 9 ps and then to 100 K, and relaxed it. r²SCAN at 500 eV (PAW, Γ point, dipole correction) then relaxed it for up to 12 steps, towards 0.12 eV/Å. Atoms tagged 0 stayed where the potentials put them, and those tagged 2 moved as one body. The undoped stacks' and crystalline oxides' values were calculated beforehand in the DFT code, with the same PAW files. A threshold shift is the vacuum step of a blank, which is the same stack with a layer of HfO₂, less this stack's.", "check_against_measurements": "This method missed its check: for six elements, differences between mean shifts were 0.32 V off, where 0.25 was allowed and predicting no change gives 0.44. That supports a large change's direction, and not its size. The other quantities are unchecked. No measured shift was compared for Lu. Measured with Sc alone, in other stacks: −0.05 V for a whole film of its oxide, with fixed charge taken out (Adachi et al., ECS Transactions 11(4), 157, 2007).", "limits": "There is no silicon channel, gate metal or fixed charge, and the layer was put at the interface by hand. The potentials have no explicit long-range electrostatics. PET-MAD's energies favour large dipoles more than r²SCAN's do, so it probably exaggerates differences between layers. The slab's free faces can set its gap. The melt's height is fixed by an assumed volume for each oxide, which the added thickness mostly repeats.", "note": "This is one small glass. Its step scatters from glass to glass by 0.6 to 1.2 V, depending on the layer, so only the mean of many is a prediction. A state's shares are as the DFT code divides it among the atoms, and another division would give other shares.", "zero_of_the_shifts": "The blank only adds HfO₂ to HfO₂, which should shift nothing, yet its vacuum step lies 0.26 ± 0.05 V from that of the stack with no layer, for an unknown cause. So the zero of these shifts is unsure by about that much, and those from the blank were mostly more negative than the measured ones. This layer's mean shift is negative from the blank and positive from the stack with no layer, so the calculation doesn't show which way it moves a threshold.", "threshold_shift_of_all_cells_V": {"mean": -0.256, "standard_error": 0.078, "cells": 124, "mean_from_the_stack_with_no_layer": 0.012}, "r2SCAN": {"vacuum_step_hafnia_less_silica_eV": -1.994, "slab_gap_eV": 3.914, "highest_filled_state_shares": {"Si": 0.02, "O": 0.89, "Hf": 0.0, "Lu": 0.08, "Sc": 0.0}, "lowest_empty_state_shares": {"Si": 0.0, "O": 0.4, "Hf": 0.59, "Lu": 0.0, "Sc": 0.0}, "threshold_shift_V": 0.514, "largest_force_left_eV_per_angstrom": 0.086, "dopants": {"Lu": {"effective_coordination_number": 5.16, "oxygen_bond_angstrom": 2.195, "share_of_its_oxygens_on_Si": 0.44, "share_of_its_oxygens_on_Hf": 0.48}, "Sc": {"effective_coordination_number": 5.43, "oxygen_bond_angstrom": 2.134, "share_of_its_oxygens_on_Si": 0.58, "share_of_its_oxygens_on_Hf": 0.42}}, "Si_O_Si_bridges": 41, "oxygens_on_one_Si": 14, "O_O_bonds": 0}, "structure_from_the_learned_potentials": {"cell_angstrom": [10.5, 10.5, 29.0], "elements": "Si O Si O O O O O O Si O O Si O O O Si O O O Si O O O Si O O O O O Si O Si Si Si Si Si Si O O O O O Si Si O O O Si O O Si O Si Si O O Si O Si O O O O Si O O O O O Si O O Hf O O O O O O O O Hf Hf O Hf O O Hf O O O O O O O O O Hf Hf Hf Hf Hf Hf Hf O Hf O O O O O Hf Hf Hf Hf O O O Hf O O O Hf O O O Hf O O O O O Hf Hf O O O O Hf O Hf O O Lu O O O O O O O O Lu Sc O O O Lu Lu Lu Sc O Lu", "tags": "00101001100001000111111100000101000011100011011011010110011001000110111021122122111211212121211222121211122111121121221122221122221212211212122111111111111111111111", "positions_angstrom": [[4.132, 8.754, 5.916], [2.688, 8.373, 5.214], [9.245, 6.901, 16.265], [7.721, 10.191, 6.277], [9.986, 8.694, 13.676], [3.812, 10.216, 6.524], [1.936, 1.716, 6.035], [5.086, 1.348, 9.814], [2.071, 7.628, 12.091], [5.612, 3.394, 6.628], [0.353, 2.418, 8.124], [10.269, 0.332, 6.63], [8.254, 7.881, 8.452], [9.279, 2.891, 10.314], [8.756, 3.938, 7.887], [3.432, 5.638, 8.334], [9.342, 2.672, 8.718], [4.085, 3.45, 10.192], [2.193, 6.568, 14.538], [3.135, 10.045, 11.722], [3.297, 8.498, 11.354], [6.78, 3.364, 10.657], [8.585, 5.107, 11.542], [1.667, 6.084, 10.092], [0.407, 1.832, 6.586], [3.043, 1.366, 8.304], [9.001, 9.326, 8.434], [4.945, 4.82, 6.205], [0.233, 7.231, 5.536], [3.708, 5.573, 11.904], [9.237, 6.753, 5.974], [3.247, 8.104, 9.777], [8.638, 3.799, 6.26], [2.546, 6.866, 8.959], [3.883, 5.871, 6.779], [1.753, 7.31, 6.062], [2.114, 6.008, 11.666], [8.407, 8.532, 13.818], [7.795, 1.82, 15.949], [9.83, 2.774, 5.759], [2.514, 5.866, 5.884], [5.71, 3.415, 8.232], [2.629, 1.71, 16.159], [3.578, 0.507, 12.974], [7.04, 8.724, 6.058], [5.1, 6.484, 14.058], [3.904, 10.03, 14.219], [8.46, 1.379, 8.24], [5.588, 2.918, 9.744], [7.518, 9.887, 13.861], [4.424, 7.41, 6.804], [7.738, 6.504, 11.385], [5.634, 8.903, 5.254], [4.992, 6.51, 12.486], [8.219, 3.502, 11.43], [9.16, 6.843, 7.597], [8.917, 5.226, 5.546], [3.48, 1.846, 9.789], [8.004, 7.252, 9.933], [3.354, 1.25, 6.736], [6.888, 8.104, 7.58], [8.051, 2.702, 12.82], [7.098, 3.296, 5.963], [4.581, 2.198, 6.224], [8.854, 0.055, 7.39], [2.427, 1.874, 10.963], [7.966, 7.553, 12.578], [1.863, 7.658, 7.681], [6.206, 5.992, 11.55], [4.697, 8.024, 11.961], [1.538, 1.407, 14.93], [8.114, 7.74, 5.312], [9.182, 1.544, 23.731], [6.588, 1.296, 17.493], [8.078, 5.079, 20.133], [6.373, 1.542, 23.782], [9.183, 5.046, 23.729], [7.962, 8.451, 20.064], [1.443, 3.293, 21.97], [3.938, 8.543, 23.732], [5.281, 4.975, 19.635], [0.075, 5.277, 19.315], [3.787, 10.374, 16.194], [10.477, 10.291, 23.358], [7.925, 10.258, 18.134], [4.438, 3.039, 19.728], [3.933, 1.549, 23.727], [2.811, 5.039, 20.146], [7.81, 1.544, 22.259], [1.417, 4.748, 12.383], [3.974, 6.792, 21.773], [2.819, 8.524, 20.08], [9.189, 8.545, 23.732], [1.279, 10.394, 15.355], [2.883, 10.45, 18.124], [3.93, 5.047, 23.733], [6.372, 5.042, 23.783], [3.968, 3.3, 21.773], [6.484, 4.961, 17.999], [5.227, 6.793, 23.358], [6.756, 8.538, 18.409], [2.562, 5.044, 22.257], [9.318, 3.329, 19.616], [9.327, 6.791, 19.704], [4.121, 6.791, 19.645], [6.693, 3.294, 21.969], [10.48, 6.793, 23.354], [0.331, 3.153, 17.899], [5.708, 3.053, 18.051], [8.193, 3.738, 17.941], [8.155, 1.657, 20.006], [9.219, 3.292, 21.775], [1.826, 4.839, 18.364], [1.528, 1.548, 18.536], [7.81, 5.044, 22.258], [4.153, 10.202, 19.708], [9.222, 10.292, 21.774], [1.124, 5.044, 23.78], [9.631, 5.367, 15.773], [9.413, 10.406, 19.571], [1.123, 1.542, 23.786], [6.379, 8.545, 23.784], [6.696, 10.292, 21.966], [5.222, 3.294, 23.356], [5.413, 1.241, 19.606], [3.081, 8.503, 16.297], [6.698, 6.795, 21.972], [5.23, 10.292, 23.357], [1.446, 10.294, 21.97], [3.973, 10.29, 21.775], [10.448, 8.432, 19.538], [9.223, 6.795, 21.772], [2.248, 1.413, 13.442], [2.565, 8.545, 22.258], [2.559, 1.544, 22.259], [2.865, 1.483, 20.176], [5.584, 6.913, 17.978], [1.449, 6.795, 21.964], [0.137, 1.656, 19.979], [10.473, 3.292, 23.358], [2.472, 4.761, 16.449], [7.815, 8.544, 22.26], [1.13, 8.542, 23.781], [2.71, 6.678, 18.19], [6.827, 1.324, 13.952], [0.149, 7.703, 16.511], [5.358, 8.562, 19.856], [0.452, 2.6, 14.952], [4.75, 1.613, 12.78], [3.312, 3.733, 14.244], [3.033, 3.138, 18.303], [5.355, 4.863, 16.372], [5.25, 1.426, 15.903], [1.279, 8.431, 14.575], [4.012, 3.332, 16.096], [5.433, 9.942, 17.542], [0.287, 0.025, 18.078], [8.339, 6.87, 17.754], [9.341, 3.258, 16.208], [1.376, 4.706, 14.562], [3.916, 6.521, 15.798], [3.21, 3.282, 12.263], [8.208, 7.683, 15.28], [1.519, 8.628, 18.041]]}, "structure_after_r2SCAN": {"cell_angstrom": [10.5, 10.5, 29.0], "elements": "Si O Si O O O O O O Si O O Si O O O Si O O O Si O O O Si O O O O O Si O Si Si Si Si Si Si O O O O O Si Si O O O Si O O Si O Si Si O O Si O Si O O O O Si O O O O O Si O O Hf O O O O O O O O Hf Hf O Hf O O Hf O O O O O O O O O Hf Hf Hf Hf Hf Hf Hf O Hf O O O O O Hf Hf Hf Hf O O O Hf O O O Hf O O O Hf O O O O O Hf Hf O O O O Hf O Hf O O Lu O O O O O O O O Lu Sc O O O Lu Lu Lu Sc O Lu", "tags": "00101001100001000111111100000101000011100011011011010110011001000110111021122122111211212121211222121211122111121121221122221122221212211212122111111111111111111111", "positions_angstrom": [[4.132, 8.754, 5.916], [2.688, 8.373, 5.214], [9.217, 6.837, 16.038], [7.721, 10.191, 6.277], [9.968, 8.623, 13.478], [3.812, 10.216, 6.524], [1.936, 1.716, 6.035], [5.079, 1.342, 9.807], [2.1, 7.741, 12.01], [5.612, 3.394, 6.628], [0.353, 2.418, 8.124], [10.269, 0.332, 6.63], [8.254, 7.881, 8.452], [9.298, 2.872, 10.319], [8.756, 3.938, 7.887], [3.432, 5.638, 8.334], [9.342, 2.672, 8.718], [4.101, 3.453, 10.172], [2.157, 6.524, 14.314], [3.209, 10.115, 11.463], [3.369, 8.544, 11.242], [6.794, 3.31, 10.659], [8.557, 5.09, 11.507], [1.598, 6.17, 10.07], [0.407, 1.832, 6.586], [3.043, 1.366, 8.304], [9.001, 9.326, 8.434], [4.945, 4.82, 6.205], [0.233, 7.231, 5.536], [3.662, 5.647, 11.804], [9.237, 6.753, 5.974], [3.348, 8.068, 9.706], [8.638, 3.799, 6.26], [2.546, 6.866, 8.959], [3.883, 5.871, 6.779], [1.753, 7.31, 6.062], [2.079, 6.093, 11.628], [8.388, 8.507, 13.674], [7.706, 1.727, 15.765], [9.83, 2.774, 5.759], [2.514, 5.866, 5.884], [5.71, 3.415, 8.232], [2.544, 1.659, 15.95], [3.525, 0.526, 12.787], [7.04, 8.724, 6.058], [5.103, 6.453, 13.943], [3.721, 9.948, 13.986], [8.46, 1.379, 8.24], [5.6, 2.904, 9.734], [7.52, 9.868, 13.719], [4.424, 7.41, 6.804], [7.691, 6.464, 11.31], [5.634, 8.903, 5.254], [4.986, 6.524, 12.377], [8.23, 3.484, 11.413], [9.16, 6.843, 7.597], [8.917, 5.226, 5.546], [3.485, 1.854, 9.762], [7.994, 7.233, 9.903], [3.354, 1.25, 6.736], [6.888, 8.104, 7.58], [8.07, 2.718, 12.825], [7.098, 3.296, 5.963], [4.581, 2.198, 6.224], [8.854, 0.055, 7.39], [2.38, 1.918, 10.883], [7.866, 7.509, 12.501], [1.863, 7.658, 7.681], [6.152, 5.954, 11.414], [4.734, 8.068, 11.918], [1.454, 1.358, 14.731], [8.114, 7.74, 5.312], [9.098, 1.455, 23.445], [6.506, 1.197, 17.31], [7.985, 4.998, 19.852], [6.289, 1.453, 23.495], [9.099, 4.957, 23.442], [7.878, 8.347, 19.792], [1.359, 3.204, 21.683], [3.854, 8.454, 23.446], [5.201, 4.911, 19.382], [0.001, 5.178, 19.095], [3.706, 10.315, 15.968], [10.393, 10.202, 23.072], [7.848, 10.155, 17.878], [4.362, 2.973, 19.459], [3.849, 1.46, 23.441], [2.741, 4.94, 19.878], [7.726, 1.455, 21.972], [1.365, 4.794, 12.26], [3.89, 6.703, 21.486], [2.741, 8.449, 19.802], [9.105, 8.456, 23.445], [1.176, 10.351, 15.167], [2.792, 10.382, 17.856], [3.846, 4.958, 23.446], [6.288, 4.953, 23.496], [3.884, 3.211, 21.486], [6.429, 4.887, 17.763], [5.143, 6.704, 23.072], [6.678, 8.447, 18.14], [2.478, 4.955, 21.97], [9.24, 3.254, 19.322], [9.261, 6.708, 19.431], [4.061, 6.714, 19.374], [6.609, 3.204, 21.682], [10.396, 6.704, 23.067], [0.248, 3.084, 17.622], [5.672, 2.982, 17.832], [8.141, 3.696, 17.66], [8.054, 1.584, 19.689], [9.135, 3.203, 21.488], [1.74, 4.756, 18.124], [1.441, 1.474, 18.261], [7.726, 4.955, 21.971], [4.07, 10.111, 19.431], [9.138, 10.203, 21.488], [1.039, 4.955, 23.493], [9.607, 5.316, 15.507], [9.338, 10.316, 19.291], [1.039, 1.453, 23.499], [6.295, 8.456, 23.497], [6.612, 10.203, 21.68], [5.138, 3.205, 23.07], [5.324, 1.152, 19.333], [3.027, 8.44, 16.068], [6.614, 6.706, 21.685], [5.146, 10.203, 23.07], [1.362, 10.205, 21.683], [3.889, 10.201, 21.489], [10.372, 8.345, 19.279], [9.139, 6.706, 21.485], [2.184, 1.383, 13.266], [2.481, 8.456, 21.972], [2.475, 1.455, 21.972], [2.781, 1.397, 19.897], [5.503, 6.836, 17.707], [1.365, 6.706, 21.678], [0.049, 1.579, 19.706], [10.389, 3.203, 23.072], [2.4, 4.71, 16.234], [7.73, 8.455, 21.973], [1.045, 8.453, 23.495], [2.642, 6.593, 17.944], [6.759, 1.28, 13.806], [0.123, 7.605, 16.292], [5.286, 8.477, 19.596], [0.381, 2.557, 14.729], [4.726, 1.6, 12.699], [3.233, 3.718, 14.076], [2.963, 3.066, 18.043], [5.285, 4.771, 16.154], [5.165, 1.352, 15.698], [1.342, 8.442, 14.246], [3.945, 3.259, 15.876], [5.346, 9.85, 17.306], [0.208, -0.061, 17.824], [8.292, 6.758, 17.501], [9.22, 3.194, 15.902], [1.248, 4.707, 14.422], [3.844, 6.444, 15.629], [3.116, 3.352, 12.13], [8.172, 7.667, 15.117], [1.451, 8.546, 17.771]]}, "run_times": ["melt and quench of 2 cells with the learned potential PET-MAD, 64 runs (164 atoms): 2,024 to 5,140 s each on 4 vCPUs (AMD EPYC, Intel Xeon).", "r²SCAN relaxation, 128 runs (164 atoms): 130 to 1,020 s each on 16 vCPUs (AMD EPYC, Intel Xeon).", "HSE06 single point, 4 runs (164 atoms): 425 to 596 s each on 16 vCPUs (AMD EPYC)."]}